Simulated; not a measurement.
{"formula": "NiPtCuGa", "space_group": "Pmmm", "property": "optical response and colour of a metal", "method": {"name": "r²SCAN", "program": "dft", "known_error": "In our tests on 21 metals, its reflectance near 633 nm missed the measured one by 4 percentage points in the median, but by 19 to 28 in copper, TiN and AuAl₂, and in an earlier test by 38 in VN."}, "notes": ["The spectrum is that of independent particles, without local fields or spin–orbit coupling. The free electrons' damping isn't calculated, but taken as 0.1 eV. The transitions between bands are smeared by 0.1 eV, and their lifetimes, which would smooth peaks and dips, are left out.", "A reflectance is a flat surface's at normal incidence, and the colour is that of its mirror reflection in daylight. They and ε are means over polarisations. The film is free-standing and has that mean ε, and the sunlight is AM1.5G. The sphere is far smaller than the wavelength, and a value for a range is a mean over photon energy.", "r²SCAN puts the filled d bands of Cu too high, so any transitions from them begin too low, in a true metal by some tenths of an eV.", "The lowest plasmon is taken as the first energy at which ε₁ rises through zero with an ε₂ under 2, or under 5 if that zero is sharp. The strongest peak of energy loss can lie far higher. Over 8 eV ε₁ often grazes zero, so the plasmon can be many eV wide, and another zero could have counted. Its energy hasn't been tested against measurement."], "structure": {"cell": {"a": 3.561, "b": 3.777, "c": 3.785}, "sites": [["Ni", "1a", 0, 0, 0], ["Pt", "1g", 0, 0.5, 0.5], ["Cu", "1d", 0.5, 0, 0.5], ["Ga", "1f", 0.5, 0.5, 0]], "relaxed_in": "r²SCAN", "starting_structure": "a calculated one from the Alexandria database"}, "values": {"unscreened_plasma_energy_of_free_electrons_eV": 4.15, "least_unscreened_plasma_energy_over_polarisations_eV": 3.42, "polarisation_of_plasmon_and_onset": "along a", "lowest_plasmon_eV": 17.14, "interband_onset_eV": null, "reflectance_percent": {"450 nm": 58, "550 nm": 61, "633 nm": 64, "650 nm": 64}, "permittivity_at_633_nm": {"ε1": -8.2, "ε2": 23}, "interband_ε2": {"0.5 eV": 54, "0.75 eV": 82, "1 eV": 60, "1.25 eV": 36, "1.5 eV": 31, "2 eV": 22, "3 eV": 12, "5 eV": 6.8}, "plasmonic_quality_−ε1/ε2_at_633_nm": 0.35, "colour_CIELAB": {"L*": 82, "a*": 2, "b*": 3, "C*": 4}, "sunlight_absorbed_by_an_opaque_piece_percent": 36, "daylight_through_a_10_nm_film_percent": 22, "width_of_hyperbolic_range_eV": 0.0, "absorption_of_a_small_sphere_in_water_um2_per_um3": {"400 to 700 nm": 15, "700 to 1350 nm": 3.8}, "mean_interband_ε2_from_800_to_2500_nm": 55}, "ground_state": {"method": "r²SCAN", "program": "dft", "energy_above_hull_meV_per_atom": 0, "magnetic_order": "none"}, "notes_on_the_results": {"notes": ["The free electrons' plasma energy is 4.15 eV (4.9 along a, 3.4 along b and 3.9 along c). The plasmon is given for light polarised along a, where the crystal conducts best. That polarisation's ε₁ first rises through zero at 0.49 eV, but with an ε₂ of 94 that is too damped to count as a plasmon. The lowest zero that is sharp, or has little loss, is the plasmon at 17.14 eV.", "Up to 8 eV, the mean ε₂ of the transitions between bands has a local peak of 83 at 0.7 eV. For light polarised along a, the ε₂ of the transitions between bands is already over 1 at 0.3 eV, the lowest energy that is looked at, so no onset is given. A clear window, in which it stays under 1 just above the plasmon, is looked for only where the plasmon lies under 5 eV.", "At 633 nm, by axis, ε is −16 + 23i along a, −4.5 + 22i along b and −4.4 + 25i along c. Depending on the polarisation, it reflects 71% along a, 59% along b and 61% along c, a contrast of 12 points.", "The absorption of a small sphere of it in water has no strong, clear peak between 0.5 and 5 eV, but rises to 60 μm² per μm³ by 5 eV. The sphere's plasmon needs ε₁ near −3.5 and a small ε₂.", "From 4.60 eV to 7.35 eV, ε₁ is negative for one polarisation and positive for another, and that is the widest of several such stretches. But to count as hyperbolic it has to be larger in size than ε₂ in both, and no such range is 0.05 eV wide. Within that stretch it comes nearest at 6.80 eV, where ε is −1.7 + 6.0i along a, 1.5 + 5.6i along b and −1.1 + 7.2i along c."]}, "run_times": {"this_property": ["r²SCAN single point with independent-particle optics (4 atoms, 1,134 k-points, 27 empty bands): 8.0 min on 4 vCPUs (AMD EPYC)."]}}